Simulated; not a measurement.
{"fragment": "AlH3(N(CH3)3)", "formula": "AlC3H12N", "covered_by": "acac*, 4 in the cell, or 2.3 a nm²", "abbreviations": {"acac": "acetylacetonate, C5H7O2"}, "face": "Mo(110)", "about": "Part of a network of reactions for the thermal atomic layer deposition of Mo on itself. The slab was cut from the crystal at rev-vdW-DF2's lattice (a = 3.149 Å), and is 6.7 Å thick, with its lowest 50% of atoms held. In rev-vdW-DF2's tests of this slab with Cl, CO and an adatom, a finer k-mesh than the energies' moved an energy of adsorption by up to 0.03 eV (1.5%), a wider cell (where the site was the same) by 0.02 eV (0.8%), and more held layers by 0.02 eV (0.9%), where the percentages are of those energies' mean size. ", "method": "Plane-wave PAW DFT in our DFT code. rev-vdW-DF2 made the structures and vibrations, from starts that learned potentials proposed, and r²SCAN+rVV10, optB88-vdW and RPBE are single points on those structures. optB88-vdW is close kin to rev-vdW-DF2, so their agreement shows little. RPBE has no dispersion, so it binds large fragments too weakly, to the slab and to each other. A star marks what is adsorbed. Energies are electronic, with no zero-point energy unless they say so. PET-MAD ran with D3 dispersion. The slab is Mo100, with its lowest 50 atoms held, in a cell of 1.75 nm² by 25 Å, with a dipole correction. Its k-mesh is 2×2 shifted for structures and 3×3 for energies, which are extrapolated from a Gaussian smearing of 0.2 eV. Each energy had a search for lower electronic states. rev-vdW-DF2's also tested for a magnet, and the other methods have spin only where it found one. In a bond or a structure the slab's atoms are marked (s) and the layer's (l), and z is from the slab's highest atom under the layer alone. Atoms count as bonded within 1.22 times the sum of their covalent radii plus 0.1 Å, and hollows of different stacking aren't told apart. Wavenumbers are with the slab held still, so by the reduced mass the stretch of a bond to one of its atoms is too low, by up to about half where that atom is much the lighter. The layer is held still too, so the stretch of a heavy atom's bond to one of its light atoms can be several times too low. The layer's copies are spectators, and whatever the equation names is added to them. Every structure has that same count, which stay whole on the slab but are arranged anew, and its energy is taken against the layer alone, as its own search arranged it, which needn't be the lowest way. What is added can squeeze the spectators into the rest of a small cell, which can cost more than on a wide face at this coverage. Only a metal atom that is added, bare or in a complex, may bond to spectators, and not if one of its ligands is their like. Any other bond to one counts as another species, and so as another step. Whether such a layer would form, or last at a process's temperature, isn't tested here.", "the_layer_alone_in_rev-vdW-DF2": {"copies_by_their_bonds": {"C to 1 Mo (×2); C to 2 Mo; O to 2 Mo (×2)": 3, "C to 2 Mo (×3); O to 2 Mo; O to 3 Mo": 1}}, "known_errors": ["Against 9 binding energies of H, O and small molecules on Ru, Rh and Ir, derived from measurements, the mean absolute error was 0.33 eV (29% of the mean size) in rev-vdW-DF2, 0.49 (43%) in r²SCAN+rVV10, 0.33 (29%) in optB88-vdW and 0.29 (25%) in RPBE. In rev-vdW-DF2, all of them were too strong. RPBE's error is mostly that of NH₃ and two alkanes, which it binds too weakly or not at all. In rev-vdW-DF2, 7 differences between them of over 0.2 eV (0.61 on average) were 25% off, and 100% had the right sign. So rev-vdW-DF2 missed our pass mark (0.2 eV and 25%, with differences under 50% off and 85% right in sign). Trends between faces are barely tested. No measured case had a halogen, a precursor or a large ligand, or was on Mo or a compound.", "In all 26 whole reactions that were checked against tabulated enthalpies (of metal halides, carbonyls and RuO₄), all four methods put the way from the gaseous precursor to the film too far uphill, by a mean 1.6 to 1.9 eV a molecule (47% to 57% of the mean size). Their spread doesn't show this error, and how it's shared among the steps is unknown.", "That check is of clean faces. Among spectators only two values were checked, water's binding among O on Ru and CO's barrier to burning among O on Rh (with 0.44 of a layer, against the measured 0.5), and the mean absolute error was 0.18 eV (20% of the mean size) in rev-vdW-DF2, 0.33 (37%) in r²SCAN+rVV10, 0.18 (21%) in optB88-vdW and 0.27 (30%) in RPBE. These are too few for a pass.", "A lower arrangement may exist. A fragment that is no step's reactant has seldom had such a start.", "Of 161 random states and tops on covered faces, a search twice as long from another seed found one lower by over 0.1 eV for 29 (18%), by 1.12 eV at most, and only a higher one for 25. It found one for 1 of the 2 that had none.", "In 14 random cases with no spin in the narrower cells, VASP's r²SCAN+rVV10 gave the saddles' heights over their two ends within 0.008 eV of this program's on average (1.0% of their mean size), and 0.04 eV at worst."], "search": "The learned potential PET-MAD relaxed 56 starts, and then 32 changes to the lowest. The starts brought the free molecule down onto the layer or into a hole in it, or took its poses from the clean face, so a lower form may lie behind a barrier. Some were set aside, as it broke up (18 starts). Another learned potential relaxed the lowest again. DFT relaxed 3 of the proposed structures.", "reaction": "AlH3(N(CH3)3)(g) → AlH3(N(CH3)3)*", "its_energy_eV": {"covered": {"rev-vdW-DF2": -2.93, "r²SCAN+rVV10": -3.51, "optB88-vdW": -2.69, "RPBE": -1.27, "range": "2.24 eV, 86% of their mean size (0.82 eV without RPBE)", "signs": "agree"}, "clean": {"rev-vdW-DF2": -3.54, "r²SCAN+rVV10": -3.95, "optB88-vdW": -3.43, "RPBE": -2.6}}, "rise_from_the_clean_face_eV": {"rev-vdW-DF2": 0.61, "r²SCAN+rVV10": 0.44, "optB88-vdW": 0.73, "RPBE": 1.32, "range": "0.88 eV, 114% of their mean size (0.29 eV without RPBE)", "signs": "agree"}, "entrance": "PET-MAD pressed the molecule through the layer onto the slab and lifted it off in several ways, and DFT relaxed only the highest point of the lowest one or two, with the height of its centre held and springs that keep its bonds from stretching far, which can raise it. A point whose layer then moved by over 0.8 Å is passed over, so the easiest way in may be lower. It lay 4.5 Å from the slab, and at -0.24 eV against the free molecule in rev-vdW-DF2. So no clear barrier over the gas was seen, but the potential may hide one further in. The layer moved by up to 0.5 Å in that relaxation, so a point further in may lie higher.", "in_rev-vdW-DF2": {"bonded": "Al to 3 Mo; H to 1 Mo (×3)", "bonded_on_the_clean_face": "Al to 3 Mo; H to 1 Mo (×3)", "bonds_to_the_slab_Å": {"Al1–Mo(s)": [2.59, 2.62, 2.64], "H15–Mo(s)": [1.89], "H16–Mo(s)": [1.89], "H17–Mo(s)": [1.83]}, "own_bonds_Å": {"Al1–N6": 2.05, "C2–N6": 1.49, "N6–C7": 1.49, "N6–C11": 1.49, "Al1–H15": 1.75, "Al1–H16": 1.77, "Al1–H17": 1.81}, "bader_charge_e": 0.0, "bader_charges_e": {"Al1": 1.91, "C2": 0.28, "N6": -1.13, "C7": 0.29, "C11": 0.27}, "work_function_eV": {"the_layer_alone": 3.74, "with_it": 2.91}, "wavenumbers_cm-1": "62 79 89 140 156 170 229 258 281 283 306 332 385 413 420 422 471 516 801 942 971 981 1033 1078 1084 1110 1198 1217 1224 1227 1315 1350 1387 1391 1422 1428 1433 1435 1445 1456 1462 1532 2929 2931 2935 3011 3019 3023 3040 3055 3062", "to_the_nearest_spectators_Å": ["H14–H(l) 2.22", "H12–H(l) 2.32", "H5–H(l) 2.41"], "structure_Å": "Al1 0.00 0.00 1.90; C2 1.62 0.30 4.27; H3 1.65 1.37 4.02; H4 1.80 0.17 5.35; H5 2.39 -0.23 3.70; N6 0.28 -0.25 3.92; C7 -0.76 0.42 4.73; H8 -0.67 1.51 4.62; H9 -1.76 0.10 4.40; H10 -0.63 0.16 5.80; C11 0.26 -1.71 4.20; H12 0.99 -2.22 3.56; H13 0.50 -1.89 5.26; H14 -0.74 -2.11 3.98; H15 -1.46 -0.96 1.80; H16 0.34 1.74 1.86; H17 1.49 -1.02 1.72; Mo(s) -1.47 -0.90 -0.09; Mo(s) 0.29 1.75 -0.03; Mo(s) 1.34 -0.93 -0.10; H(l) -2.88 -1.96 3.39; H(l) 3.21 -2.29 2.87; H(l) 3.52 1.03 1.99"}, "notes": ["Some of the clean face's values are from a cell of another width."], "doubts": ["Some of these results are doubtful; see the notes after them."], "notes_on_the_results": {"doubts": ["On PET-MAD 18 of 56 starts of AlH3(N(CH3)3)* broke up, so it may split where it reaches the slab, as most of those starts put it in a ready hole in the layer. Its state is only the lowest that stayed whole.", "In rev-vdW-DF2 1 of 3 starts of AlH3(N(CH3)3)* on the clean face didn't stay as they were. The lowest of those became AlH2(N(CH3)3)* + H*, 0.11 eV above the given state, which may be short-lived.", "On PET-MAD 71 of 112 starts of AlH3(N(CH3)3)* on the clean face broke up, so it may split as it lands. Its state is only the lowest that stayed whole."]}, "run_times": ["a search for a fragment's layers with the learned potential PET-MAD (212 atoms): 4,289 s on 16 vCPUs (AMD EPYC).", "anneals by molecular dynamics, and relaxations with a learned potential, and not DFT (156 atoms): 136 s on one shared H100.", "relaxations with a learned potential, and not DFT, 2 runs (156 to 173 atoms): 2 to 3 s each on one shared H100.", "rev-vdW-DF2 relaxation of a slab in our DFT code, 7 runs (156 to 173 atoms): 476 to 1,595 s each on 16 vCPUs (AMD EPYC, Intel Xeon).", "a run of our DFT code that needed more memory, 5 runs (156 to 173 atoms): 165 to 556 s each on 16 vCPUs (AMD EPYC, Intel Xeon).", "rev-vdW-DF2 single point on a slab in our DFT code, with a search for lower electronic states, 5 runs (156 to 173 atoms): 325 to 485 s each on 32 vCPUs (AMD EPYC).", "a search for a fragment's poses with the learned potential PET-MAD (117 atoms): 1,320 s on 16 vCPUs (AMD EPYC).", "a search for a fragment's poses among spectators with the learned potential PET-MAD (173 atoms): 2,068 s on 16 vCPUs (AMD EPYC).", "r²SCAN+rVV10 single point on a slab in our DFT code, with a search for lower electronic states, 4 runs (156 to 173 atoms): 325 to 2,027 s each on 16 vCPUs (AMD EPYC, Intel Xeon).", "optB88-vdW single point on a slab in our DFT code, with a search for lower electronic states, 4 runs (156 to 173 atoms): 179 to 406 s each on 16 vCPUs (AMD EPYC, Intel Xeon).", "RPBE single point on a slab in our DFT code, with a search for lower electronic states, 4 runs (156 to 173 atoms): 149 to 579 s each on 16 vCPUs (AMD EPYC, Intel Xeon).", "rev-vdW-DF2 single point on a slab in our DFT code, with a search for lower electronic states, 2 runs (156 atoms): 78 to 186 s each on 16 vCPUs (AMD EPYC, Intel Xeon).", "rev-vdW-DF2 force constants of an adsorbate by finite differences in our DFT code, 3 runs (173 atoms): 1,011 to 2,005 s each on 16 vCPUs (AMD EPYC, Intel Xeon).", "rev-vdW-DF2 relaxation with a molecule's height held in our DFT code, with the learned potential PET-MAD choosing the steps, 2 runs (173 atoms): 659 to 842 s each on 16 vCPUs (AMD EPYC, Intel Xeon)."]}